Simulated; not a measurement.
{"formula": "LiFeMo2O8", "space_group": "P-1", "property": "band gap", "method": {"name": "HSE06, without phonons or spin–orbit coupling", "program": "dft", "known_error": "In our tests on 44 magnetic insulators of 3d metals, HSE06 missed the measured gap, mostly an edge of absorption, by 0.7 eV on average, and was usually too wide."}, "notes": ["Whether the gap is direct is judged in the zone of the magnetic cell, which is twice as large as the crystal's primitive cell and folds its bands.", "Excitations within a partly filled d shell can absorb light far below this gap.", "The remaining notes are on the crystal's structure and ground state.", "r²SCAN+U can choose the wrong magnetic order, or give one to a crystal that really has none."], "structure": {"cell": {"a": 6.767, "b": 7.135, "c": 7.37, "alpha": 91.01, "beta": 110.18, "gamma": 105.06}, "sites": [["Li", "2i", 0.2259, 0.0505, 0.2522], ["Fe", "2i", 0.4021, 0.6015, 0.8172], ["Mo", "2i", 0.1774, 0.5349, 0.2828], ["Mo", "2i", 0.3329, 0.0772, 0.7852], ["O", "2i", 0.0938, 0.9854, 0.8278], ["O", "2i", 0.1113, 0.5492, 0.8479], ["O", "2i", 0.235, 0.542, 0.5361], ["O", "2i", 0.2562, 0.0778, 0.5383], ["O", "2i", 0.2814, 0.7729, 0.2401], ["O", "2i", 0.3121, 0.3689, 0.2288], ["O", "2i", 0.4247, 0.3397, 0.8886], ["O", "2i", 0.4827, 0.8885, 0.8448]], "relaxed_in": "r²SCAN+U (U = 2.5 eV on Fe and 2.7 eV on Mo)", "starting_structure": "a measured one from the Crystallography Open Database"}, "values": {"band_gap_eV": 3.79, "gap_type": "indirect", "least_direct_gap_eV": 3.84, "sizes_of_the_largest_moments_within_atomic_spheres_μB": {"Fe": 4.03}}, "measured": ["Measured: ordered moment 4.23 μB (for Fe, 1.5 K, neutron powder diffraction)."], "ground_state": {"method": "r²SCAN+U", "program": "dft", "energy_above_hull_meV_per_atom": 0, "band_gap_eV": 2.81, "magnetic_order": "antiferromagnetic"}, "run_times": {"this_property": ["HSE06 single point with band energies (48 atoms, 12 k-points, bands at 8 k-points, spin-polarised): 2.1 min on 32 vCPUs (AMD EPYC)."]}}